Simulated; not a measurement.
{"formula": "BaVS3", "space_group": "P6_3/mmc", "property": "electric field gradients and quadrupole couplings", "method": {"name": "r²SCAN", "program": "dft", "known_error": "In our tests on 74 crystals, none a known magnet or with a U, 83 quadrupole couplings lay typically 10% from the measured ones, but small ones can be far off, and in four salts with nearly degenerate d orbitals Fe's Mössbauer splittings were mostly 1.6 to 3 times too large."}, "notes": ["The gradients are for atoms at rest. Vzz is the tensor's principal value of largest size. A coupling is the size of eQVzz/h, for the isotope's tabulated quadrupole moment Q (Stone, IAEA, INDC(NDS)-0833, 2021).", "The gradients are those of the magnetic state, whose order, uneven filling of the orbitals or slight distortion can give a site a gradient or an asymmetry that the structure's symmetry forbids. Where it makes a site's atoms differ, the largest is given. An NQR line leaves out the hyperfine field of that order, which would split it.", "The remaining notes are on the crystal's structure and ground state.", "A real form can lie above another if it is made at high pressure or temperature. DFT can also misrank two forms, as r²SCAN puts rutile above anatase, and hcp Co above bcc.", "Without a U, r²SCAN can turn an insulating sulfide or selenide with moments into a metal, as r²SCAN did GaV₄S₈ in our tests, though most such metals had no gap in HSE06 either.", "r²SCAN can give a metal moments that are too large, or that the real one lacks, and can choose the wrong order."], "caution": "Some of these results are doubtful; see the notes after them.", "structure": {"cell": {"a": 6.7, "c": 5.769}, "sites": [["Ba", "2c", "1/3", "2/3", 0.25], ["V", "2a", 0, 0, 0], ["S", "6h", 0.8374, 0.6748, 0.25]], "relaxed_in": "r²SCAN", "starting_structure": "a measured one from the Crystallography Open Database"}, "values": {"sites": {"Ba": {"Vzz_1e21_V_per_m2": 6.14, "asymmetry": 0.0, "isotope": "137Ba", "quadrupole_coupling_size_MHz": 35.0, "highest_NQR_line_MHz": 17.5}, "V": {"Vzz_1e21_V_per_m2": -1.16, "asymmetry": 0.0, "Vzz_axis": "along c", "isotope": "51V", "quadrupole_coupling_size_MHz": 1.45, "highest_NQR_line_MHz": 0.311}, "S": {"Vzz_1e21_V_per_m2": -2.98, "asymmetry": 0.24, "isotope": "33S", "quadrupole_coupling_size_MHz": 5.0, "highest_NQR_line_MHz": 2.52}}}, "ground_state": {"method": "r²SCAN", "program": "dft", "energy_above_hull_meV_per_atom": 44, "magnetic_order": "ferromagnetic"}, "notes_on_the_results": {"notes": ["By Löwdin's projections, V's d orbitals hold 3.67 electrons, and dxy + dx²−y² − (dxz + dyz)/2 − dz² is −0.04, with z along the axis of Vzz. These counts move charge from anions to cations, so they compare only between sites with like neighbours, and to about 0.03 electron. A positive imbalance makes Vzz more positive, but uneven p orbitals, which aren't counted, often outweigh it.", "At Ba and S, a coarser mesh of k-points may change the gradient by up to a quarter, or by 0.04 × 10²¹ V/m² where it is small.", "The remaining notes are on the crystal's structure and ground state.", "Another structure of this formula, a measured one (COD 1008375) in space group Cmc2_1, lies 29 meV per atom below the crystal.", "The V ions lie on a symmetry axis and, by a rough count from the net moment, may have their d level partly filled. Uniform strains that split it led to no clearly lower state, but no run started from a Jahn–Teller distortion that alternates from ion to ion. So r²SCAN could have missed a gap that needs such a distortion, or an order of the orbitals or charges."]}, "run_times": {"this_property": ["r²SCAN single point with electric field gradients, 2 runs (10 atoms, spin-polarised): 14 s (1,100 k-points) and 36 s (2,016 k-points) on 16 vCPUs (AMD EPYC).", "r²SCAN single point (10 atoms, 768 k-points, spin-polarised): 40 s on 16 vCPUs (AMD EPYC).", "Together these used 24 vCPU-minutes."]}}